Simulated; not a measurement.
{"formula": "Nb3V5", "space_group": "Cmmm", "property": "relaxed structure and formation energy", "method": {"name": "r²SCAN", "program": "dft", "known_error": "On magnetic metals in our tests, it missed measured formation enthalpies by 0.08 eV per atom and volumes by 2% on average. Its competing phases and elements may have used any of our builds. Put on one zero, their energies agreed within 0.13 meV per atom in nine of ten, but about one magnetic run in fifty ended in another state."}, "notes": ["A learned potential took the relaxation's first steps, and DFT finished it. No distortion of lower symmetry was looked for, except any that an order of spins or orbitals brings, so the crystal may be unstable against one.", "The hull is built from a list of measured and predicted phases of these elements, in the same method. Most of those were relaxed by a learned potential and then loosely by DFT, which in a few left the potential's cell as it was.", "In our tests the cohesive energies of 22 transition metals missed by 0.4 eV per atom on average, and a compound carries its elements' errors in proportion.", "The states at the Fermi level are averaged over about 0.1 eV.", "A label such as Nb1 counts that element's sites, in the structure's order.", "The formation energy is relative to bcc Nb and bcc V.", "Our list of phases has no other structure of this formula, so none was compared."], "caution": "Some of these results are doubtful; see the notes after them.", "values": {"formation_energy_eV_per_atom": 0.027, "energy_above_hull_meV_per_atom": 86, "cohesive_energy_eV_per_atom": 5.3, "band_gap_eV": 0.0, "states_at_fermi_level_per_eV_per_atom": 1.22, "unenhanced_sommerfeld_coefficient_mJ_per_K2_per_mol_of_atoms": 2.88, "density_g_per_cm3": 7.31, "volume_Å3_per_atom": 15.15, "magnetic_order": "antiferromagnetic", "kind_of_order_is_decided_in_this_method": false, "net_moment_μB_per_formula_unit": 0.0, "dimensions_of_bonding": 3, "is_polar": false, "nearest_neighbours_Å": {"V–V": 2.49, "Nb–Nb": 2.73}, "neighbours": {"Nb1": "14 Nb at 2.73 to 3.35 Å", "Nb2": "10 Nb at 2.73 to 3.35 Å and 4 V (2 at 2.75 and 2 at 3.16 Å)", "V1": "14 V at 2.50 to 3.16 Å", "V2": "10 V at 2.49 to 3.16 Å and 4 Nb (2 at 2.75 and 2 at 3.16 Å)", "V3": "14 V at 2.49 to 3.16 Å"}, "lowest_mixture_of_other_formulas": [{"formula": "NbV2", "space_group": "P6_3/mmc", "share_of_atoms": 0.938, "formation_energy_eV_per_atom": -0.063, "structure_is_by_analogy": true}, {"formula": "Nb", "share_of_atoms": 0.062}], "energy_above_that_mixture_meV_per_atom": 86}, "structure": {"cell": {"a": 3.163, "b": 4.452, "c": 17.22}, "sites": [["Nb", "2a", 0, 0, 0], ["Nb", "4l", 0, 0.5, 0.1455], ["V", "2d", 0, 0, 0.5], ["V", "4k", 0, 0, 0.2759], ["V", "4l", 0, 0.5, 0.3875]], "relaxed_in": "r²SCAN", "before_relaxation": {"source": "a calculated one from the Alexandria database", "space_group": "Cmmm", "cell": {"a": 3.178, "b": 4.504, "c": 17.158}, "sites": [["Nb", "2a", 0, 0, 0], ["Nb", "4l", 0, 0.5, 0.1457], ["V", "2d", 0, 0, 0.5], ["V", "4k", 0, 0, 0.2759], ["V", "4l", 0, 0.5, 0.387]]}}, "notes_on_the_results": {"notes": ["The magnetic order is undecided, since the lowest states are too close to rank with confidence. DFT often gives a metal weak moments that the real one lacks, so this one's may not be real."]}, "run_times": {"relaxation_and_ground_state": ["The learned potential PET-OMat, first guess at the structure, which DFT may not use (8 atoms): 7 s on 4 vCPUs (Intel Xeon).", "r²SCAN single point, 5 runs (spin-polarised): from 83 s (8 atoms, 100 k-points) to 5.6 min (16 atoms, 121 k-points, light settings) on 4 vCPUs (Intel Xeon), summing to 21 min.", "r²SCAN single point (16 atoms, 128 k-points, spin-polarised, light settings): 79 s on 16 vCPUs (Intel Xeon).", "r²SCAN relaxation, 5 runs: from 17 s (8 atoms, 392 k-points, 6 steps) to 3.5 min (16 atoms, 384 k-points, spin-polarised, 6 steps) on 16 vCPUs, summing to 6.8 min.", "r²SCAN single point, 16 runs (8 atoms): from 12 s (242 k-points, light settings) to 59 s (242 k-points, spin-polarised, light settings) on 4 vCPUs (Intel Xeon), summing to 9.6 min.", "r²SCAN single point, 18 runs (spin-polarised): from 14 s (8 atoms, 768 k-points) to 87 s (16 atoms, 144 k-points, light settings) on 16 vCPUs, summing to 13 min.", "r²SCAN single point with band energies (16 atoms, 384 k-points, bands at 316 k-points, spin-polarised): 2.1 min on 16 vCPUs (Intel Xeon).", "Together these used 8.1 vCPU-hours."]}}